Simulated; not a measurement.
{"formula": "Sc2Hf2Co3", "space_group": "R-3m", "property": "magnetocrystalline anisotropy and orbital moments", "method": {"name": "r²SCAN with spin–orbit coupling, in the projected form, by second variation, summed by tetrahedra", "program": "dft", "known_error": "On 20 ferromagnetic metals in our tests, given their measured structures and orders, it had the measured easy direction for 16 and the anisotropy constant within a factor of two for 10, but another order can reverse its sign. r²SCAN has no unique form for spins that can tilt. On 60 random magnets with small cells, in the DFT code but with smearing, older PAW data and coarser k-meshes, the spin–orbit part in its multicollinear form, which we trust less, differed from the projected form's by a median of 21%, and had the other sign for 6. In the projected form, second variation came within 10% of self-consistent runs for 56 of the 58 of those that had both."}, "notes": ["The anisotropy is for 0 K, and includes the dipolar energy. We haven't tested the orbital moments against measurements.", "The remaining notes are on the crystal's structure and ground state.", "r²SCAN puts the magnetic metals Cr, Fe and Co too low in energy beside many of their compounds, so one that has been made can seem unstable, most of all where that element is among its competing phases.", "r²SCAN can give a metal moments that are too large, or that the real one lacks, and can choose the wrong order."], "caution": "Some of these results are doubtful; see the notes after them.", "values": {"anisotropy_constant_MJ_per_m3": -0.034, "anisotropy_energy_meV_per_magnetic_atom": -0.0086, "easy_plane_at_right_angles_to": "c", "direction_is_clear_of_the_k_point_error": true, "orbital_moments_μB": {"spins along c": {"Sc": -0.013, "Hf": -0.001, "Co1": 0.034, "Co2": 0.033}, "spins along a": {"Sc": -0.007, "Hf": -0.006, "Co1": 0.045, "Co2": 0.039}}}, "structure": {"cell": {"a": 4.437, "c": 21.123}, "sites": [["Sc", "6c", 0, 0, 0.377], ["Hf", "6c", 0, 0, 0.1257], ["Co", "3a", 0, 0, 0], ["Co", "6c", 0, 0, 0.2489]], "relaxed_in": "r²SCAN", "starting_structure": "a calculated one from the Alexandria database"}, "ground_state": {"method": "r²SCAN", "program": "dft", "energy_above_hull_meV_per_atom": 152, "magnetic_order": "antiferromagnetic"}, "notes_on_the_results": {"notes": ["In the calculated order, spins are parallel out to 3.12 Å, and opposed in all of the Co2–Co2 pairs at 4.32 Å and in none at 4.39 Å. An element's sites are numbered as they come in the structure. The real crystal's pattern can be another.", "Spin–orbit coupling is added to the collinear state by second variation. In r²SCAN the spin moments within atomic spheres are Sc ±0.23, Hf ±0.12, Co1 ±1.14, Co2 ±0.86 μB.", "The spins lie in the plane at right angles to c. Along c they cost 0.0086 meV per magnetic atom more, so K = −0.0343 MJ/m³, to within about 0.0102 from the k-points and how they are summed.", "In meV per magnetic atom, the energy along a less that along c is made of −0.0030 from spin–orbit coupling in second variation with smearing, −0.0051 from removing the smearing and −0.0005 from the dipolar fields between the atoms (without a sample's shape). Half the change in each element's spin–orbit energy is Sc −0.0025, Hf −0.0243, Co +0.0384. That splits what two elements cause together equally between them, and would add up to the first part if second order were exact. Here the shares add up to +0.0117, which is far from it, so they are at best a rough guide to which element causes the anisotropy.", "Orbital moments are means over a site's atoms, projected on orthogonalised (Löwdin) atomic orbitals, in second variation, and positive where parallel to the atom's spin.", "The elements' parts nearly cancel, so second variation may be far off a self-consistent result.", "The dipolar part is summed over the spin density of the run without spin–orbit coupling. It leaves out each atom's field on itself, taking an atom to be all the points that lie nearest to it. With touching spheres as the atoms, it would be −0.0006 meV per magnetic atom, in place of −0.0005.", "In its projected form, r²SCAN sees the spin density only along the direction that is being tested, so a tilt of the spins away from that direction has no exchange field.", "By the DFT code's own check, second variation's spin–orbit part may be off even in sign, through terms of higher order in the coupling or too coarse a k-mesh.", "The finest k-mesh has 1,352 points. The directions' energies are summed on it by tetrahedra, which have no smearing but converge more slowly with the k-mesh. The density, the spin and orbital moments and the elements' shares have a Gaussian smearing of 0.1 eV. The PAW data and the cutoff, of 561 eV, are the defaults of the DFT code."]}, "run_times": {"this_property": ["r²SCAN single point (14 atoms, 169 k-points, spin-polarised): 41 s on 4 vCPUs (Intel Xeon).", "NumPy and SciPy, dipolar sum over the spin density: 7 s on 4 vCPUs (Intel Xeon).", "r²SCAN single point with force-theorem magnetic anisotropy, continued from the converged state, 2 runs (14 atoms, 169 k-points, spin-polarised): 2.3 min and 7.2 min (1,352-point k-mesh for the non-self-consistent bands) on 4 vCPUs (Intel Xeon).", "Together these used 42 vCPU-minutes."]}}